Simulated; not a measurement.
{"formula": "CaMgIn5", "space_group": "P4/mmm", "property": "relaxed structure and formation energy", "method": {"name": "r²SCAN", "program": "dft", "known_error": "On alloys and other crystals with few anions or none in our tests, it missed measured formation enthalpies by 0.05 eV per atom and volumes by 1.5% on average. Its competing phases and elements may have used any of our builds. Put on one zero, their energies agreed within 0.13 meV per atom in nine of ten, but about one magnetic run in fifty ended in another state."}, "notes": ["A learned potential took the relaxation's first steps, and DFT finished it. No distortion of lower symmetry was looked for, except any that an order of spins or orbitals brings, so the crystal may be unstable against one.", "The hull is built from a list of measured and predicted phases of these elements, in the same method. Most of those were relaxed by a learned potential and then loosely by DFT, which in a few left the potential's cell as it was.", "The states at the Fermi level are averaged over about 0.1 eV.", "A label such as In1 counts that element's sites, in the structure's order.", "The formation energy is relative to fcc Ca, hcp Mg and tetragonal In.", "Our list of phases has no other structure of this formula, so none was compared."], "structure": {"cell": {"a": 4.934, "c": 7.544}, "sites": [["Ca", "1a", 0, 0, 0], ["Mg", "1b", 0, 0, 0.5], ["In", "1c", 0.5, 0.5, 0], ["In", "4i", 0, 0.5, 0.2857]], "relaxed_in": "r²SCAN", "before_relaxation": {"source": "a calculated one from the Alexandria database", "space_group": "P4/mmm", "cell": {"a": 5.048, "c": 7.436}, "sites": [["Ca", "1a", 0, 0, 0], ["Mg", "1b", 0, 0, 0.5], ["In", "1c", 0.5, 0.5, 0], ["In", "4i", 0, 0.5, 0.285]]}}, "values": {"formation_energy_eV_per_atom": -0.251, "energy_above_hull_meV_per_atom": 51, "cohesive_energy_eV_per_atom": 2.51, "band_gap_eV": 0.0, "states_at_fermi_level_per_eV_per_atom": 0.37, "unenhanced_sommerfeld_coefficient_mJ_per_K2_per_mol_of_atoms": 0.87, "density_g_per_cm3": 5.77, "volume_Å3_per_atom": 26.24, "magnetic_order": "none", "dimensions_of_bonding": 3, "is_polar": false, "nearest_neighbours_Å": {"Mg–In": 2.95, "In–In": 3.23, "Ca–In": 3.28}, "neighbours": {"Ca": "12 In (8 at 3.28 and 4 at 3.49 Å)", "Mg": "8 In at 2.95 Å [cube]", "In1": "8 In at 3.28 Å and 4 Ca at 3.49 Å [cuboctahedron]", "In2": "2 Mg at 2.95 Å, 7 In (1 at 3.23, 2 at 3.28 and 4 at 3.49 Å) and 2 Ca at 3.28 Å"}, "shortest_distances_of_other_pairs_Å": {"Ca–Mg": 3.77}, "lowest_mixture_of_other_formulas": [{"formula": "Mg2In5", "space_group": "P4/mbm", "share_of_atoms": 0.5, "formation_energy_eV_per_atom": -0.096, "structure_is_by_analogy": true}, {"formula": "CaIn2", "space_group": "P6_3/mmc", "share_of_atoms": 0.429, "formation_energy_eV_per_atom": -0.594, "structure_is_from": "the Materials Project"}, {"formula": "In", "share_of_atoms": 0.071}], "energy_above_that_mixture_meV_per_atom": 51}, "notes_on_the_results": {"notes": ["No moments survive from a start with parallel spins."]}, "run_times": {"relaxation_and_ground_state": ["The learned potential PET-MAD, first guess at the structure, which DFT may not use (7 atoms): 13 s on 4 vCPUs (Intel Xeon).", "r²SCAN single point, 4 runs (7 atoms): from 7 s (245 k-points, light settings) to 22 s (245 k-points, spin-polarised, light settings) on 4 vCPUs (Intel Xeon), summing to 60 s.", "r²SCAN relaxation (7 atoms, 216 k-points, 5 steps): 24 s on 4 vCPUs (Intel Xeon).", "r²SCAN relaxation (7 atoms, 490 k-points, 5 steps): 11 s on 16 vCPUs (Intel Xeon).", "r²SCAN single point with band energies (7 atoms, 256 k-points, bands at 144 k-points): 24 s on 4 vCPUs (Intel Xeon).", "Together these used 11 vCPU-minutes."]}}